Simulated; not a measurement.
{"property": "XPS core-level shifts at a defect", "host": "silicon", "formula": "Si", "space_group": "Fd-3m", "defect": "Sc on a site of Si", "symbol": "Sc_Si(+1)", "charge": 1, "series": ["Core-level shifts of Sc in silicon", "Core-level shifts of the host's atoms around a guest on a site of Si in silicon"], "method": "Every value is calculated by DFT, and not measured, in the plane-wave PAW program VASP 6.6.1. The cell has 216 sites, on a lattice from r²SCAN in our DFT code, with one mean-value k-point, a cutoff of 320 eV and the PAW files Sc_sv and Si_GW. The start is the lowest state of this charge in an earlier search of many sites, shapes and spins, in r²SCAN and HSE06. Its relaxation is in the meta-GGA r²SCAN, as a closed shell. That state's bonds, charges and core levels are used to choose at most three atoms, within 5.5 Å of the defect. On that structure, r²SCAN, the screened hybrid HSE06 and the GGA PBEsol give each one's binding energy as the difference of two total energies (ΔSCF), without and with a whole core hole. Its electron leaves the cell, the valence electrons relax, and the atoms and the other core electrons are held. The hole has no spin, and there is no spin–orbit coupling. Such an energy holds a constant of the PAW file, so only its shift is given, from a reference in the same supercell. Our own code aligns each cell with the perfect one by its far atoms' core levels, and takes out the potential of a charged defect's images, as Kumagai and Oba's point charges (Phys. Rev. B 89, 195205) in the crystal's calculated static permittivity. The warm-ups start from neutral atoms' density, which in a charged cell draws a harmless warning from VASP's mixer (BRMIX).", "definitions": "A positive shift is to a higher binding energy. It's that between two peaks of one sample, with one Fermi level, in the limit of few defects. A defect that moves the Fermi level also moves all the peaks together, which isn't counted. A charged defect's own potential is counted, with no screening by free carriers or by a nearby defect of the other sign. The initial-state part is from the Kohn–Sham core level in the ground state, and the screening part is the rest, which is negative where the electrons screen the hole better than at the reference. The final state is the one that an SCF with a closed shell reached, and there are no satellites, widths or intensities. Few atoms lie beside a dilute defect, so a shift doesn't show that its peak could be seen. A small v is a vacancy.", "lab_check": "This method missed its lab check, whose mark was a mean miss of 25%. On 36 shifts of a host's atom with one or two known bonds changed, r²SCAN's mean miss was 0.63 eV, or 56% of the measured shifts' mean size (59% in HSE06 and 52% in PBEsol). Of the 34 that were measured at 0.3 eV or more, it gave 33 the right sign and 1 almost no shift, but it gave the smaller shift of Si–H in silicon the wrong sign. All are lines of O, C, Si, Ge or As, so no metal's line was checked, and none was measured at a lone defect in a bulk crystal. They are of the same bond at a surface, at an interface or in a film, where its strain, screening and charge differ. Our shift was too large in 13 of the 14 where our defect was charged (mostly O–H), and too small in 15 of the 22 where it was neutral. On 6 shifts between two forms of a guest, mostly in heavily doped or implanted samples, r²SCAN's mean miss was 2.55 eV (89%), with every sign right. Most of that miss is from two shifts in SiO₂ between forms of opposite charge, which it made about 2.5 times too large.", "known_error": "In our tests in r²SCAN, a cell about twice as large moved 35 shifts at 16 charged defects by a mean 0.02 eV (1.5% of their mean size) and at most 0.08, and 12 shifts at 6 neutral ones by a mean 0.04 eV (6%) and at most 0.15, at a deep defect in silicon. A cutoff of 600 eV with harder PAW files for the light elements moved 20 shifts by a mean 0.01 eV (0.7%). Like atoms' core levels in the perfect cells differ by up to 0.04 eV, and mostly by under 0.01, so a shift of under 0.1 eV means little. Searching 47 defects again, with three times the random moves, found a state that was over 0.1 eV lower at 5 of their 154 stable charges (3%), all in oxides.", "notes": ["With one k-point, atoms that should be alike beside a deep defect in silicon can differ in their places and shifts, and the most shifted of them is the one given. ", "In our tests on a few gas molecules, the frozen core of this PAW file for Si made Si 2p shifts about 10% larger than all-electron ΔSCF's in PySCF with bonds to F or Cl, and about 20% with bonds to O."], "lines": [{"line": "Sc 2p", "atom": "Sc1", "which": "the defect's own Sc", "neighbours_in_r²SCAN": "9 Si at 2.57 to 3.18 Å", "against": "the line of Sc_Si(-1) in the same crystal", "note": "With the hole the far atoms feel only part of the charge that they do of a hole in the perfect crystal (71% in PBEsol). So some charge may have fallen towards that hole, or another final state may lie close by, and this shift is less sure.", "shift_eV": {"r²SCAN": 0.93, "HSE06": 0.95, "PBEsol": 0.76}, "agreement_between_methods": "The three methods agree on the sign. They span 0.19 eV, or 22% of their mean size.", "parts_in_r²SCAN_eV": {"initial_state": 0.92, "screening": 0.01}, "alignment_and_images_included_in_r²SCAN_eV": 0.4, "reference_sites_in_r²SCAN": [{"neighbours": "4 Si at 2.59 to 2.60 Å"}]}, {"line": "Si 2p", "atom": "Si3", "which": "the Si whose bonds the defect changes most, or one of several such, which is on or near a site of its own, 2.5 Å from the nearest part of the defect", "neighbours_in_r²SCAN": "3 Si at 2.32 to 2.46 Å and 1 Sc at 2.57 Å", "against": "the line of Si in the perfect crystal", "shift_eV": {"r²SCAN": -0.42, "HSE06": -0.39, "PBEsol": -0.36}, "agreement_between_methods": "The three methods agree on the sign. They span 0.06 eV, or 15% of their mean size.", "parts_in_r²SCAN_eV": {"initial_state": -0.23, "screening": -0.19}, "alignment_and_images_included_in_r²SCAN_eV": 0.19, "reference_sites_in_r²SCAN": [{"neighbours": "4 Si at 2.36 Å"}]}, {"line": "Si 2p", "atom": "Si2", "which": "of the Si at and around the defect, the one with the largest initial-state shift, which is on or near a site of its own, 2.1 Å from the nearest part of the defect", "neighbours_in_r²SCAN": "3 Si at 2.38 Å", "against": "the line of Si in the perfect crystal", "no_value": {"r²SCAN": "With the core hole, the far atoms feel about half of the usual charge or less, by a rough test of ours. So unless a filled defect level is only polarised, the valence band may have given the defect much of an electron, leaving a hole spread over the cell, whose energy this cell can't give."}}], "structure_in_r²SCAN": {"shape": "One Sc lies between the sites, with 9 Si at 2.57 to 3.18 Å. A 4-fold site of Si is empty, 1.60 Å from the Sc.", "largest_force_eV_per_Å": 0.02, "triplet_above_the_closed_shell_at_this_structure_and_k_point_eV": 0.44, "nearest_and_most_shifted_atoms": {"columns": "atom, x, y and z (Å from the defect's middle), and initial-state shift (eV; Sc 2p and Si 2p) from its own site in the perfect crystal, or for one of the defect's own atoms from its reference", "rows": ["Sc1 -0.467 0.460 -0.460 +0.92", "Si2 1.683 -1.676 1.677 +0.83", "Si3 2.037 0.876 -0.876 -0.23", "Si4 -0.874 0.885 2.045 -0.17", "Si5 -0.874 -2.045 -0.885 -0.17", "Si6 -2.267 2.279 0.564 +0.60", "Si7 -2.267 -0.563 -2.279 +0.60", "Si8 0.575 2.276 -2.276 +0.56", "Si9 -3.582 0.870 -0.870 +0.55", "Si10 -0.862 3.593 -0.873 +0.53", "Si11 -0.863 0.874 -3.593 +0.53", "Si12 3.110 -3.102 0.416 +0.30", "Si13 3.110 -0.416 3.103 +0.30", "Si14 0.430 -3.106 3.106 +0.27", "Si15 3.258 2.319 0.465 +0.13", "Si16 3.258 -0.464 -2.319 +0.13", "Si17 -3.647 3.655 1.875 +0.41"]}, "references": {"Sc_Si(-1)": "One Sc lies on a 4-fold site of Si, with 4 Si at 2.59 to 2.60 Å."}, "primitive_cell_Å": ["0.0000 2.7221 -2.7221", "-2.7221 -2.7221 0.0000", "0.0000 2.7221 2.7221"], "supercell_matrix": [[-3, -6, -3], [-3, 0, 3], [-3, 0, -3]], "nearest_image_Å": 16.3}, "run_times": ["r²SCAN relaxation in VASP, with core levels and a triplet's single point, 2 runs (216 atoms): 1,060 to 1,261 s each on 16 vCPUs (AMD EPYC).", "r²SCAN relaxation of the perfect cell in VASP, with core levels and Bader charges (216 atoms): 466 s on 16 vCPUs (AMD EPYC).", "r²SCAN single point in VASP, and its Bader charges in critic2 (216 atoms): 447 s on 16 vCPUs (Intel Xeon).", "r²SCAN single points without a core hole and with each, in VASP, from a semilocal warm-up, 3 runs (216 atoms): 488 to 3,335 s each on 16 vCPUs (AMD EPYC, Intel Xeon).", "HSE06 single point without a core hole, in VASP, from a semilocal warm-up, 3 runs (216 atoms): 1,083 to 1,251 s each on 16 vCPUs (AMD EPYC).", "HSE06 single point with a core hole, in VASP, from a semilocal warm-up, 4 runs (216 atoms): 870 to 3,276 s each on 16 vCPUs (AMD EPYC).", "PBEsol single points without a core hole and with each, in VASP, from a semilocal warm-up, 3 runs (216 atoms): 297 to 1,149 s each on 16 vCPUs (AMD EPYC).", "PBEsol single point without a core hole, in VASP, from a semilocal warm-up (216 atoms): 156 s on 16 vCPUs (AMD EPYC)."]}